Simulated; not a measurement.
{"formula": "LaGaO3", "space_group": "Pnma", "property": "elastic stiffness", "method": {"name": "r²SCAN, from the stresses under strains of about 1% with the atoms relaxed, at 0 K", "program": "dft", "known_error": "In our tests of r²SCAN on semiconductors and insulators without moments, the bulk modulus was typically 6% from the measured one (167 crystals), and the shear modulus 4%, mostly too high (57)."}, "notes": ["The constants are the independent ones, in Voigt's notation, with x along a and y in the plane of a and b.", "The first three moduli are a polycrystal's, as Hill's means of Reuss's and Voigt's bounds, and they give the sound speeds and the Debye temperature. The hydrostatic bulk modulus is a single crystal's, in the limit of zero pressure. The minimum conductivity is Cahill's estimate of what vibrations alone would carry in the same solid fully disordered, at high temperature, and isn't the crystal's.", "An elastically stable crystal can still have unstable vibrations.", "The remaining notes are on the crystal's structure and ground state.", "The gap in r²SCAN is typically 20 to 30% too narrow, by our tests."], "structure": {"cell": {"a": 5.501, "b": 7.782, "c": 5.522}, "sites": [["La", "4c", 0.0203, 0.25, 0.4947], ["Ga", "4a", 0, 0, 0], ["O", "4c", -0.0086, 0.25, 0.9307], ["O", "8d", 0.2261, 0.5371, 0.7267]], "relaxed_in": "r²SCAN", "starting_structure": "a measured one from the Crystallography Open Database"}, "values": {"bulk_modulus_GPa": 180, "shear_modulus_GPa": 89.0, "young_modulus_GPa": 229, "poisson_ratio": 0.29, "elastically_stable": true, "elastic_constants_GPa": {"C11": 289, "C12": 108, "C13": 113, "C22": 270, "C23": 148, "C33": 334, "C44": 104, "C55": 74.4, "C66": 96.7}, "density_g_per_cm3": 7.21, "hydrostatic_bulk_modulus_GPa": 178, "bulk_modulus_bounds_GPa": [178, 181], "shear_modulus_bounds_GPa": [87.9, 90.1], "universal_anisotropy_index": 0.14, "bulk_over_shear_modulus": 2.02, "young_moduli_along_x_y_z_GPa": [235, 191, 241], "linear_compressibilities_along_x_y_z_per_TPa": [2.15, 2.12, 1.33], "longitudinal_sound_speed_km_per_s": 6.43, "transverse_sound_speed_km_per_s": 3.51, "mean_sound_speed_km_per_s": 3.92, "debye_temperature_K": 512, "minimum_lattice_thermal_conductivity_W_per_m_K": 1.4}, "measured": ["The measured bulk modulus is 172 GPa, from the unit cell's compression (quoted by Ardit, Journal of Physics and Chemistry of Solids, 2015).", "The measured hardness is about 8 GPa, a Vickers hardness, by indentation, on single crystals (Pathak et al., Journal of the European Ceramic Society, 2008).", "Crystals usually soften as they warm, so a modulus that is measured at room temperature tends to lie below the true one at 0 K.", "A hardness depends on the load, and on the sample's defects and grain size.", "Measured: bulk modulus 165 GPa (second-order Birch-Murnaghan fit to published V-P data).", "Measured: density 7.208 g/cm³ (perovskite, from unit-cell volume)."], "ground_state": {"method": "r²SCAN", "program": "dft", "energy_above_hull_meV_per_atom": 0, "magnetic_order": "none"}, "run_times": {"this_property": ["r²SCAN relaxation in a fixed cell for the elastic constants, 7 runs (20 atoms, 72 k-points): from 7 s (1 step) to 51 s (5 steps) on 16 vCPUs, summing to 3.9 min."]}}